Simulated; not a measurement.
{"formula": "Sr2P2S6", "space_group": "P2_1/c", "property": "relaxed structure and formation energy", "method": {"name": "r²SCAN", "program": "dft", "known_error": "On compounds other than oxides and halides in our tests, it missed measured formation enthalpies by 0.06 eV per atom and volumes by 1.6% on average. Its competing phases and elements may have used any of our builds. Put on one zero, their energies agreed within 0.13 meV per atom in nine of ten, but about one magnetic run in fifty ended in another state."}, "notes": ["A learned potential took the relaxation's first steps, and DFT finished it. No distortion of lower symmetry was looked for, except any that an order of spins or orbitals brings, so the crystal may be unstable against one.", "The hull is built from a list of measured and predicted phases of these elements, in the same method. Most of those were relaxed by a learned potential and then loosely by DFT, which in a few left the potential's cell as it was.", "A label such as S1 counts that element's sites, in the structure's order.", "The gap in r²SCAN is typically 20 to 30% too narrow, by our tests."], "structure": {"cell": {"a": 6.717, "b": 7.632, "c": 11.436, "beta": 124.27}, "sites": [["Sr", "4e", 0.2092, 0.1132, 0.2493], ["P", "4e", 0.1285, 0.6071, 0.0655], ["S", "4e", 0.0894, 0.2025, 0.9415], ["S", "4e", 0.2794, 0.688, 0.9633], ["S", "4e", 0.3602, 0.5037, 0.2589]], "relaxed_in": "r²SCAN", "before_relaxation": {"source": "a calculated one from the Materials Project", "space_group": "P2_1/c", "cell": {"a": 6.731, "b": 7.625, "c": 11.443, "beta": 124.34}, "sites": [["Sr", "4e", 0.2102, 0.113, 0.2496], ["P", "4e", 0.1279, 0.6069, 0.0655], ["S", "4e", 0.089, 0.2031, 0.9415], ["S", "4e", 0.2781, 0.6877, 0.9636], ["S", "4e", 0.3594, 0.5043, 0.2588]]}}, "values": {"formation_energy_eV_per_atom": -1.326, "energy_above_hull_meV_per_atom": 0, "cohesive_energy_eV_per_atom": 4.13, "band_gap_eV": 3.55, "gap_is_direct": true, "least_direct_gap_eV": 3.55, "density_g_per_cm3": 2.94, "volume_Å3_per_atom": 24.23, "magnetic_order": "none", "dimensions_of_bonding": 3, "is_polar": false, "nearest_neighbours_Å": {"P–S": 2.02, "Sr–S": 3.06}, "neighbours": {"Sr": "8 S at 3.06 to 3.21 Å [1 more S at 3.86 Å]", "P": "3 S (1 at 2.02 and 2 at 2.03 Å) and 1 P at 2.23 Å", "S1": "1 P at 2.03 Å and 3 Sr (1 at 3.07, 1 at 3.11 and 1 at 3.21 Å)", "S2": "1 P at 2.03 Å and 3 Sr (1 at 3.16, 1 at 3.19 and 1 at 3.20 Å)", "S3": "1 P at 2.02 Å and 2 Sr at 3.06 and 3.13 Å"}, "lowest_mixture_of_other_formulas": [{"formula": "Sr3P2S8", "space_group": "R-3c", "share_of_atoms": 0.867, "formation_energy_eV_per_atom": -1.427, "structure_is_by_analogy": true}, {"formula": "PS", "space_group": "P2_1/c", "share_of_atoms": 0.133, "formation_energy_eV_per_atom": -0.194, "structure_is_by_analogy": true}], "energy_above_that_mixture_meV_per_atom": -63}, "notes_on_the_results": {"notes": ["Through its 8 S, Sr shares edges with 4 Sr and 2 P, and corners with 6 Sr and 4 P. Through its 3 S, P shares edges with 2 Sr, and corners with 4 Sr.", "The formation energy is relative to fcc Sr (ferromagnetic in r²SCAN, unlike the real metal; the moments lower that metal by about 8 meV per Sr atom), black P (measured enthalpies usually start from red P or else from white P, which lies higher) and orthorhombic S₈.", "The PS in the mixture lies 30 meV per atom below a measured form, which is in space group C2/c (COD 2106562).", "Learned potentials relaxed some other structures of this formula and put them higher, and DFT didn't calculate them. The nearest is in space group C2/m, and is estimated to lie about 135 meV per atom higher.", "The relaxed crystal is itself among the listed phases, one from the Materials Project, and the Materials Project or the COD lists a sample in its space group.", "No moments survive from a start with parallel spins.", "The band gap is direct, at the zone-boundary point k = (0.5, 0, 0). Here k is in the reciprocal axes of the conventional cell."]}, "run_times": {"relaxation_and_ground_state": ["r²SCAN single point (20 atoms, 24 k-points, spin-polarised): 16 s on 4 vCPUs (AMD EPYC).", "r²SCAN single point (20 atoms, 90 k-points): 7 s on 16 vCPUs (AMD EPYC).", "r²SCAN relaxation (20 atoms, 24 k-points, 6 steps): 12 s on 16 vCPUs (AMD EPYC).", "r²SCAN single point with band energies, 3 runs (20 atoms, 24 k-points): from 7 s (bands at 24 k-points) to 11 s (bands at 71 k-points) on 16 vCPUs (AMD EPYC), summing to 25 s.", "Together these used 13 vCPU-minutes."]}}